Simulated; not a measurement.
{"formula": "La2Mg4CoIr", "space_group": "Amm2", "property": "altermagnetism and spin splitting", "method": {"name": "r²SCAN", "program": "dft", "known_error": "Its classing of a given order agreed with a second analysis for all 137 antiferromagnets in our tests, so it is as sure as the calculated order and structure."}, "notes": ["The values leave out spin–orbit coupling.", "The remaining notes are on the crystal's structure and ground state.", "r²SCAN puts the magnetic metals Cr, Fe and Co too low in energy beside many of their compounds, so one that has been made can seem unstable, most of all where that element is among its competing phases.", "r²SCAN can give a metal moments that are too large, or that the real one lacks, and can choose the wrong order."], "caution": "The crystal's structure or ground state is in some doubt; see the notes after the results.", "values": {"is_altermagnet": false, "largest_spin_moment_within_a_sphere_μB": 1.64}, "structure": {"cell": {"a": 8.594, "b": 4.158, "c": 10.333}, "sites": [["La", "2a", 0, 0, 0], ["La", "2b", 0.5, 0, 0.1219], ["Mg", "4c", 0.1978, 0, 0.7161], ["Mg", "4c", 0.3075, 0, 0.4012], ["Co", "2a", 0, 0, 0.2847], ["Ir", "2b", 0.5, 0, 0.8302]], "relaxed_in": "r²SCAN", "starting_structure": "a calculated one from the Open Quantum Materials Database"}, "ground_state": {"method": "r²SCAN", "program": "dft", "energy_above_hull_meV_per_atom": 67, "magnetic_order": "antiferromagnetic", "kind_of_order_is_decided_in_this_method": false}, "notes_on_the_results": {"notes": ["In the calculated order, spins are parallel out to 8.32 Å, and opposed in all of the Co–Co pairs at 8.59 Å and in all at 9.55 Å. The real crystal's pattern can be another.", "It isn't an altermagnet, since a translation takes one spin's atoms to the other's, which makes the two spins' bands the same at every k-point. None of the orders that were searched is one.", "The remaining notes are on the crystal's structure and ground state.", "The magnetic order is undecided, since the lowest states are too close to rank with confidence."]}}